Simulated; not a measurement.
{"formula": "CuBS2", "space_group": "I-42d", "property": "point defect", "of": {"defect": "interstitial Cu"}, "method": {"name": "r²SCAN supercell at one k-point, searched from several starting structures in PBEsol, corrected for its size, and set against HSE06's band edges", "program": "VASP 6.6.1, with our DFT code for the band edges and the permittivity, and pydefect 0.10.1 for the correction", "known_error": "This sort of defect wasn't checked systematically, but donors' levels deeper than 0.1 eV were 0.4 eV from measured ones on average, and anion vacancies' 0.6 eV; formation energies were 0.5 eV off for Schottky and Frenkel pairs, nearly all in halides, and a like calculation of neutral oxygen vacancies was 0.8 eV off."}, "notes": ["Charges from +3 to −1 were calculated, in a supercell of 64 atoms whose images lie 10.0 Å apart. There, at one mean-value k-point, away from Γ, VASP relaxed nine defect structures with PBEsol, and then, with r²SCAN, the best at each charge that the defect held. A relaxation stops, often at its first step in the second functional, once it is predicted to gain under 4 meV more in the first or 8 meV in the second, and that gain is counted. One that runs out of steps may have up to 50 meV left. The size correction (after Kumagai and Oba) uses a static permittivity of 9.0 to 9.2 by axis.", "Where Cu has a partly filled d or f shell, its levels are less sure, since r²SCAN misplaces such a shell.", "Each charge's spin was chosen in PBEsol, at a k-point that splits degenerate levels, so a higher one may be the true one. Only its likeliest places were calculated, so a lower one may have been missed. Only the nearest neighbours are listed, so longer bonds may be left out. HSE06 often makes so wide a gap too narrow, by a few tenths of an eV or, in the widest, by over 2 eV, so levels may lie further from one edge or both than is given, and one just inside the true gap may be missed. The edges' error also passes into the formation energies of charged states, and of those with a shallow or localised carrier.", "The remaining notes are on the crystal's structure and ground state.", "r²SCAN puts Cu's and Ag's filled d levels too high, so such a compound's gap is typically 0.6 to 1.1 eV too narrow, and can close."], "structure": {"cell": {"a": 4.988, "c": 9.042}, "sites": [["Cu", "4a", 0, 0, 0], ["B", "4b", 0, 0, 0.5], ["S", "8d", 0.303, 0.25, 0.125]], "relaxed_in": "r²SCAN", "starting_structure": "a calculated one from the Materials Project"}, "values": {"host_band_gap_eV": 2.77, "stable_charges": [1, -1], "transition_levels": [{"charges": "+1/-1", "above_valence_band_eV": 2.18, "below_conduction_band_eV": 0.59}], "formation_energy_with_fermi_level_at_valence_band_top_eV": {"+1": 1.74, "0": 4.07, "-1": 6.1}, "formation_energy_with_fermi_level_in_mid_gap_eV": 3.13, "growth_for_these_energies": {"favours_the_defect": "most", "chemical_potentials_from_elements_at_0_K_eV": {"Cu": 0.0}, "in_equilibrium_with": ["elemental Cu"]}, "opposite_growth": {"chemical_potentials_from_elements_at_0_K_eV": {"Cu": -0.35}, "in_equilibrium_with": ["solid B₂S₃ from our own calculations", "solid Cu₃BS₄ from Alexandria"], "adds_to_formation_energy_eV": 0.35}, "capture_of_a_carrier": {"charge_before": -1, "captures": "hole", "zero_phonon_line_eV": 2.03, "relaxation_energy_eV": 0.31, "mean_phonon_energy_meV": 43, "huang_rhys_factor": null, "classical_barrier_to_nonradiative_capture_eV": 2.42, "emission_peak_if_radiative_eV": 1.72, "emission_width_at_300_K_eV": 0.33}}, "ground_state": {"method": "r²SCAN", "program": "our DFT code", "energy_above_hull_meV_per_atom": 0, "magnetic_order": "none"}, "notes_on_the_results": {"notes": ["Aligned by the mean electrostatic potential, HSE06's valence-band top lies 0.72 eV below r²SCAN's, and its conduction-band bottom 0.08 eV above r²SCAN's, whose gap is 1.97 eV with the supercell's settings. Unless it is said below, a deep level stays put while those edges move, so its depth changes by that edge's shift.", "The level (+1/−1) takes more than one electron at once (negative U), and there the charge 0 lies 0.15 eV higher.", "At a charge of +1, it has 2 B at 2.22 Å, 2 Cu at 2.30 Å and 5 S at 2.33 to 2.58 Å. At a charge of −1, it has 1 B at 1.97 Å, 2 S at 2.06 to 2.25 Å and 2 Cu at 2.34 to 2.40 Å, and one Cu atom has moved 1.2 Å away from it.", "At a charge of −1 the defect can capture a hole from the valence-band top, which frees 2.03 eV. The atoms then move, by 4.0 amu^½ Å in mass-weighted distance, and give 0.31 eV to phonons, so the emission peaks at 1.72 eV. Of that relaxation, 0.03 eV is the correction for the cell's size, mostly for the ions' polarisation beyond it. The motion and its forces are only those within the cell. By the forces that set off that motion, the phonons' mean energy is 43 meV, and so the Huang–Rhys factor is 7.1. That makes the band 0.27 eV wide at half its height in the cold, and 0.33 eV at 300 K. The two states' parabolas cross 2.4 eV up, which is the classical barrier to capture without light. Any error in HSE06's gap passes into these energies. This capture is at the level (0/−1), 2.03 eV above the valence-band top and 0.74 eV below the conduction-band bottom. That isn't among the levels above, since the state at a charge of 0 misses being stable by 0.15 eV where it comes nearest. In that state, with one unpaired electron and 51% of the atoms' spin on one B and one Cu, it has 1 B at 2.10 Å, 3 S at 2.11 to 2.53 Å and 2 Cu at 2.31 to 2.38 Å, and one Cu atom has moved 1.3 Å away from it. Stiff modes rule the phonons' mean energy, and far softer ones the atoms' motion, so that Huang–Rhys factor can't be trusted. In our tests in GaN, this method's emission peaks were 0.15 to 0.9 eV too low."]}, "run_times": {"this_property": ["Our DFT code, r²SCAN single point (8 atoms, 75 k-points): 4 s on 4 vCPUs (AMD EPYC).", "Our DFT code, HSE06 single point with band energies (8 atoms, 75 k-points, bands at 2 k-points): 20 s on 16 vCPUs (AMD EPYC).", "Our DFT code, r²SCAN single point with band energies (8 atoms, 6×6×6 k-mesh, bands at 4 k-points): 6 s on 4 vCPUs (AMD EPYC).", "Our DFT code, r²SCAN DFPT Γ-point phonons, permittivity and Born charges with their ground state (8 atoms, 128 k-points, 128-point k-mesh for the density and further k-points of its own for the field's response): 12 s on 16 vCPUs (AMD EPYC).", "pydefect, finite-size charge corrections, 10 runs: 2 to 3 s each on 4 vCPUs, summing to 26 s.", "Its runs, timed or not, include those on the perfect crystal, and any on an element, but not those behind its hull of competing phases."]}}